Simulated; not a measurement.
{"formula": "BaPdPtAs2", "space_group": "I4/mmm", "property": "plasma frequency and Fermi velocity", "method": {"name": "r²SCAN", "program": "The DFT code and BoltzTraP2 26.3.1", "known_error": "In our tests on 28 metals, its plasma frequencies missed the measured ones by 13% in the median and were mostly too high, most of all in the magnets Fe and FeSn, at 1.7 and 2.6 times the measured."}, "notes": ["BoltzTraP2 interpolated the bands from 638 irreducible k-points. The sums over the Fermi surface are at 300 K, without spin–orbit coupling. The plasma frequency is Drude's, unscreened. All electrons are taken to have one mean free path λ, which isn't calculated. Correlations that make electrons heavier are left out."], "structure": {"cell": {"a": 4.545, "c": 20.469}, "sites": [["Ba", "4e", 0, 0, 0.1236], ["Pd", "4c", 0, 0.5, 0], ["Pt", "4e", 0, 0, 0.3039], ["As", "4d", 0, 0.5, 0.25], ["As", "4e", 0, 0, 0.4315]], "relaxed_in": "r²SCAN", "starting_structure": "a calculated one, made by putting other elements into a structure from the Materials Project or the Crystallography Open Database and relaxing it with the learned potential PET-OMat"}, "values": {"plasma_frequency_eV": 3.87, "rms_fermi_velocity_1e5_m_per_s": 5.66, "resistivity_times_mean_free_path_1e-16_ohm_m2": 20.4, "lowest_plasma_frequency_eV": 1.91, "highest_plasma_frequency_eV": 4.54, "resistivity_times_mean_free_path_along_best_axis_1e-16_ohm_m2": 15.2, "resistivity_times_mean_free_path_along_worst_axis_1e-16_ohm_m2": 66.2}, "ground_state": {"method": "r²SCAN", "program": "dft", "energy_above_hull_meV_per_atom": 10, "magnetic_order": "none"}, "notes_on_the_results": {"notes": ["The plasma frequency is 4.54 eV in the ab plane and 1.91 along c, with a root mean square of 3.87. On their own k-mesh, these sums have 0.38 states per eV and atom at the Fermi level.", "The resistivity times λ is 15.2 × 10⁻¹⁶ Ω m² in the ab plane and 66.2 along c, with a harmonic mean of 20.4."]}, "run_times": {"this_property": ["r²SCAN single point with band energies (10 atoms, 243 k-points, bands at 48 k-points): 16 s on 4 vCPUs (AMD EPYC).", "r²SCAN single point with band energies, 6 runs (10 atoms, 243 k-points): from 10 s (bands at 108 k-points) to 27 s (bands at 320 k-points) on 16 vCPUs (AMD EPYC), summing to 2.0 min.", "BoltzTraP2, band interpolation and Boltzmann transport, 4 runs (10 atoms, 5 bands): from 6 s (48 irreducible k-points) to 13 s (244 irreducible k-points) on 4 vCPUs (AMD EPYC), summing to 36 s.", "Together these used 35 vCPU-minutes."]}}